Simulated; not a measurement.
{"fragment": "SiH3F", "formula": "SiH3F", "face": "CoSi(100)", "about": "Part of a network of reactions for the thermal atomic layer deposition of CoSi on itself. The slab was cut from the crystal at rev-vdW-DF2's lattice (a = 4.419 Å), and is 7.5 Å thick, with its lowest 50% of atoms held and Co and Si outermost. In rev-vdW-DF2 it had the lowest surface energy, by only 1 to 3%, of 29 endings of 6 low-index faces that aren't polar, each in its smallest cell, at chemical potentials midway between those of the film's equilibria with its two neighbouring solids. In rev-vdW-DF2's tests of this slab with Cl, CO and an adatom, a finer k-mesh than the energies' moved an energy of adsorption by up to 0.008 eV (0.5%), a wider cell (where the site was the same) by 0.005 eV (0.3%), and more held layers by 0.01 eV (0.7%), where the percentages are of those energies' mean size. The clean slab has no moment in rev-vdW-DF2, but r²SCAN+rVV10 has a magnetic state that is 20 meV an atom lower, which isn't used.", "method": "Plane-wave PAW DFT. rev-vdW-DF2 made the structures and vibrations, from starts that learned potentials proposed, and r²SCAN+rVV10, optB88-vdW and RPBE are single points on those structures. optB88-vdW is close kin to rev-vdW-DF2, so their agreement shows little, and RPBE has no dispersion, so it binds large fragments too weakly. A star marks what is adsorbed. Each fragment is alone in its cell on a clean face, where a film that grows is crowded and rough. Energies are electronic, with no zero-point energy unless they say so. The slab is Co48Si48, with its lowest 48 atoms held, in a cell of 1.17 nm² by 25 Å, with a dipole correction. Its k-mesh is 2×2 shifted for structures and 3×3 for energies, which are extrapolated from a Gaussian smearing of 0.2 eV. Each energy had a search for lower electronic states. rev-vdW-DF2's also tested for a magnet, and the other methods have spin only where it found one. Free molecules and solids were relaxed in rev-vdW-DF2 too, in cells and meshes of their own, and each method has one cutoff for them and the slab. Atoms count as bonded within 1.22 times the sum of their covalent radii plus 0.1 Å, and hollows of different stacking aren't told apart. Wavenumbers are with the slab held still, so by the reduced mass the stretch of a bond to one of its atoms is too low, by up to about half where that atom is much the lighter.", "search": "The learned potential PET-MAD relaxed 40 starts, which were made by bringing the free molecule down onto the face, and as that could put its centre on the slab, 24 more that were docked. It then tried 16 changes to the lowest. Another learned potential relaxed 96 more starts. DFT relaxed 5 of the proposed structures.", "known_errors": ["Against 9 binding energies of H, O and small molecules on Ru, Rh and Ir, derived from measurements, the mean absolute error was 0.33 eV (29% of the mean size) in rev-vdW-DF2, 0.49 (43%) in r²SCAN+rVV10, 0.33 (29%) in optB88-vdW and 0.29 (25%) in RPBE. In rev-vdW-DF2, all of them were too strong. RPBE's error is mostly that of NH₃ and two alkanes, which it binds too weakly or not at all. In rev-vdW-DF2, 7 differences between them of over 0.2 eV (0.61 on average) were 25% off, and 100% had the right sign. So rev-vdW-DF2 missed our pass mark (0.2 eV and 25%, with differences under 50% off and 85% right in sign). Trends between faces are barely tested. No measured case had a halogen, a precursor or a large ligand, or was on Mo or a compound.", "A random 75 early fragments were searched again, about three times as hard and from another seed. In rev-vdW-DF2 that found a state over 0.1 eV lower (3% of a mean formation energy) in 6 of them, by at most 0.8 eV. The larger ones among them had had about 50 to 65 starts on PET-MAD, where later ones have 112."], "first_starts_that_became_something_else_on_PET-MAD": {"SiH2F* + H*": 21}, "adsorption_energy_eV": {"reaction": "SiH3F(g) → SiH3F*", "rev-vdW-DF2": -1.16, "r²SCAN+rVV10": -1.37, "optB88-vdW": -1.1, "RPBE": -0.62, "range": "0.75 eV, 71% of their mean size (0.27 eV without RPBE)", "signs": "agree"}, "formation_energy_eV": {"reaction": "HF(g) + SiH4(g) → SiH3F* + H2(g)", "rev-vdW-DF2": -2.27, "r²SCAN+rVV10": -2.53, "optB88-vdW": -2.26, "RPBE": -1.6, "range": "0.93 eV, 43% of their mean size (0.27 eV without RPBE)", "signs": "agree"}, "desorption": {"about": "Whole, by detailed balance with an ideal gas, assuming that every collision sticks with no barrier, on 15 sites a nm². It may react sooner. The adsorbate's atoms vibrate harmonically on a rigid slab, with imaginary modes and those under 50 cm⁻¹ raised to that, which understates the entropy of what is loosely bound.", "°C": [200, 300, 400], "rev-vdW-DF2_zero_point_change_on_adsorbing_eV": 0.01, "free_energy_of_adsorption_at_10_Pa_eV": {"rev-vdW-DF2": [-0.01, 0.23, 0.46], "r²SCAN+rVV10": [-0.21, 0.02, 0.25], "optB88-vdW": [0.06, 0.29, 0.52], "RPBE": [0.53, 0.77, 1.0]}, "log10_rate_constant_per_s": {"rev-vdW-DF2": [4.0, 6.0, 7.4], "r²SCAN+rVV10": [1.8, 4.2, 5.9], "optB88-vdW": [4.7, 6.6, 7.9], "RPBE": [9.7, 10.8, 11.5], "range": [7.9, 6.6, 5.6], "range_without_RPBE": [2.9, 2.4, 2.0]}}, "in_rev-vdW-DF2": {"bonded": "Si to 1 Co; H to 1 Co", "bonds_to_the_slab_Å": {"Si2–Co(s)": [2.3], "H3–Co(s)": [1.51]}, "own_bonds_Å": {"F1–Si2": 1.63, "Si2–H3": 1.83, "Si2–H4": 1.51, "Si2–H5": 1.5}, "bader_charge_e": -0.07, "bader_charges_e": {"F1": -0.86, "Si2": 2.38, "H3": -0.28, "H4": -0.65, "H5": -0.66}, "work_function_eV": {"clean": 4.79, "with_it": 5.2}, "d_band_centre_of_the_bonded_atoms_when_clean_eV": -1.05, "largest_move_of_a_slab_atom_Å": 0.16, "wavenumbers_cm-1": "48 55 89 165 294 486 547 707 794 804 869 941 1880 2017 2109", "poses_and_their_eV_above_it_on_the_structures_mesh": [["Si to 1 Co; H to 1 Co", 0.0], ["Si to 1 Co; H to 1 Co", 0.04], ["Si to 1 Co and 1 Si; H to 1 Si; H to 1 Co", 0.05]], "structure_Å": "F1 0.00 0.00 3.15; Si2 -1.20 0.57 2.21; H3 -0.06 1.74 1.38; H4 -2.21 -0.55 2.17; H5 -1.85 1.68 2.98; Co(s) -0.54 1.13 0.08"}, "doubts": ["Some of these results are doubtful; see the notes after them."], "notes_on_the_results": {"doubts": ["In DFT 1 of its 5 starts didn't stay whole, and the lowest of those became SiH2F* + H*, so this minimum may be a high and short-lived one, whose energy is no guide to how strongly the face binds it."]}, "run_times": ["a search for a fragment's poses with the learned potential PET-MAD (101 atoms): 513 s on 16 vCPUs (AMD EPYC).", "relaxations with a learned potential, and not DFT (101 atoms): 15 s on one shared H100.", "rev-vdW-DF2 relaxation of a slab, 6 runs (96 to 101 atoms): 26 to 164 s each on 16 vCPUs (AMD EPYC, Intel Xeon).", "rev-vdW-DF2 single point on a slab, with a search for lower electronic states, 3 runs (96 to 101 atoms): 18 to 473 s each on 16 vCPUs (AMD EPYC).", "r²SCAN+rVV10 single point on a slab, with a search for lower electronic states, 2 runs (96 to 101 atoms): 173 to 393 s each on 16 vCPUs (AMD EPYC, Intel Xeon).", "optB88-vdW single point on a slab, with a search for lower electronic states, 2 runs (96 to 101 atoms): 42 to 73 s each on 16 vCPUs (AMD EPYC, Intel Xeon).", "RPBE single point on a slab, with a search for lower electronic states, 2 runs (96 to 101 atoms): 36 to 62 s each on 16 vCPUs (AMD EPYC, Intel Xeon).", "rev-vdW-DF2 force constants of an adsorbate by finite differences in the DFT code (101 atoms): 2,672 s on 16 vCPUs (Intel Xeon)."]}